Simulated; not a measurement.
{"formula": "Nb5Ru", "space_group": "Cmmm", "property": "relaxed structure and formation energy", "method": {"name": "r²SCAN", "program": "dft", "known_error": "On alloys and other crystals with few anions or none in our tests, it missed measured formation enthalpies by 0.05 eV per atom and volumes by 1.5% on average. Its competing phases and elements may have used any of our builds. Put on one zero, their energies agreed within 0.13 meV per atom in nine of ten, but about one magnetic run in fifty ended in another state."}, "notes": ["A learned potential took the relaxation's first steps, and DFT finished it. No distortion of lower symmetry was looked for, except any that an order of spins or orbitals brings, so the crystal may be unstable against one.", "The hull is built from a list of measured and predicted phases of these elements, in the same method. Most of those were relaxed by a learned potential and then loosely by DFT, which in a few left the potential's cell as it was.", "In our tests the cohesive energies of 22 transition metals missed by 0.4 eV per atom on average, and a compound carries its elements' errors in proportion.", "The states at the Fermi level are averaged over about 0.1 eV.", "A label such as Nb1 counts that element's sites, in the structure's order.", "The formation energy is relative to bcc Nb and hcp Ru."], "values": {"formation_energy_eV_per_atom": -0.184, "energy_above_hull_meV_per_atom": 0, "cohesive_energy_eV_per_atom": 6.59, "band_gap_eV": 0.0, "states_at_fermi_level_per_eV_per_atom": 0.65, "unenhanced_sommerfeld_coefficient_mJ_per_K2_per_mol_of_atoms": 1.53, "density_g_per_cm3": 9.15, "volume_Å3_per_atom": 17.1, "magnetic_order": "none", "dimensions_of_bonding": 3, "is_polar": false, "nearest_neighbours_Å": {"Nb–Nb": 2.79, "Nb–Ru": 2.79}, "neighbours": {"Nb1": "10 Nb (8 at 2.79 and 2 at 3.30 Å) and 4 Ru at 3.24 Å", "Nb2": "2 Ru at 2.79 Å and 12 Nb (6 at 2.79 to 2.86 and 6 at 3.20 to 3.30 Å)", "Nb3": "11 Nb at 2.79 to 3.24 Å and 3 Ru (2 at 2.79 and 1 at 3.31 Å)", "Ru": "14 Nb (8 at 2.79, 4 at 3.24 and 2 at 3.31 Å)"}, "lowest_mixture_of_other_formulas": [{"formula": "Nb7Ru", "space_group": "I4/mmm", "share_of_atoms": 0.667, "formation_energy_eV_per_atom": -0.143, "structure_is_from": "Alexandria"}, {"formula": "Nb3Ru", "space_group": "P4/mmm", "share_of_atoms": 0.333, "formation_energy_eV_per_atom": -0.247, "structure_is_from": "OQMD"}], "energy_above_that_mixture_meV_per_atom": -6}, "structure": {"cell": {"a": 4.577, "b": 9.801, "c": 4.575}, "sites": [["Nb", "2a", 0, 0, 0], ["Nb", "4i", 0, 0.3367, 0], ["Nb", "4j", 0, 0.1623, 0.5], ["Ru", "2c", 0.5, 0, 0.5]], "relaxed_in": "r²SCAN", "before_relaxation": {"source": "a calculated one from the Alexandria database", "space_group": "Cmmm", "cell": {"a": 4.608, "b": 9.845, "c": 4.598}, "sites": [["Nb", "2a", 0, 0, 0], ["Nb", "4i", 0, 0.3364, 0], ["Nb", "4j", 0, 0.163, 0.5], ["Ru", "2c", 0.5, 0, 0.5]]}}, "notes_on_the_results": {"notes": ["Another structure of this formula, one from OQMD in space group Cmmm too but with its atoms arranged differently, lies 10 meV per atom above the crystal.", "No lower state came from starting with parallel spins."]}, "run_times": {"relaxation_and_ground_state": ["The learned potential PET-MAD, first guess at the structure, which DFT may not use (6 atoms): 11 s on 4 vCPUs (AMD EPYC).", "r²SCAN single point, 5 runs (6 atoms): from 9 s (320 k-points, light settings) to 22 s (320 k-points, spin-polarised, light settings) on 4 vCPUs (Intel Xeon), summing to 85 s.", "r²SCAN relaxation (6 atoms, 360 k-points, 6 steps): 24 s on 4 vCPUs (Intel Xeon).", "r²SCAN relaxation (6 atoms, 896 k-points, 4 steps): 10 s on 16 vCPUs (Intel Xeon).", "r²SCAN single point with band energies (6 atoms, 432 k-points, bands at 342 k-points): 16 s on 16 vCPUs (Intel Xeon).", "Together these used 15 vCPU-minutes."]}}